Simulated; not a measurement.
{"formula": "Fe2NiIr5", "space_group": "I4/mmm", "property": "electric field gradients and quadrupole couplings", "method": {"name": "r²SCAN", "program": "our DFT code", "known_error": "These runs use our DFT code's usual PAW data, as the ground state did."}, "notes": ["The gradients are for atoms at rest. Vzz is the tensor's principal value of largest size. A coupling is the size of eQVzz/h, for the isotope's tabulated quadrupole moment Q (Stone, IAEA, INDC(NDS)-0833, 2021). A site's number counts its element's sites in the structure's order.", "Spin–orbit coupling is left out, which can move the gradients at and beside Ir. In our tests it moved some heavy elements' by next to nothing, and Bi's in Bi₂Se₃ by over half.", "The gradients are those of the magnetic state, whose order, uneven filling of the orbitals or slight distortion can give a site a gradient or an asymmetry that the structure's symmetry forbids. Where it makes a site's atoms differ, the largest is given. An NQR line leaves out the hyperfine field of that order, which would split it.", "The remaining notes are on the crystal's structure and ground state.", "r²SCAN puts the magnetic metals Cr, Fe and Co too low in energy beside many of their compounds, so one that has been made can seem unstable, most of all where that element is among its competing phases.", "r²SCAN can give a metal moments that are too large, or that the real one lacks, and can choose the wrong order."], "caution": "Some of these results are doubtful; see the notes after them.", "structure": {"cell": {"a": 5.381, "c": 7.392}, "sites": [["Fe", "4c", 0, 0.5, 0], ["Ni", "2a", 0, 0, 0], ["Ir", "2b", 0, 0, 0.5], ["Ir", "8f", 0.25, 0.25, 0.25]], "relaxed_in": "r²SCAN", "starting_structure": "a calculated one from the Alexandria database"}, "values": {"sites": {"Fe": {"Vzz_1e21_V_per_m2": 2.38, "asymmetry": 0.22}, "Ni": {"Vzz_1e21_V_per_m2": 3.01, "asymmetry": 0.0, "isotope": "61Ni", "quadrupole_coupling_size_MHz": 11.8, "highest_NQR_line_MHz": 5.89}, "Ir1": {"Vzz_1e21_V_per_m2": -7.63, "asymmetry": 0.0, "Vzz_axis": "along c", "isotope": "191Ir", "quadrupole_coupling_size_MHz": 151, "highest_NQR_line_MHz": 75.3}, "Ir2": {"Vzz_1e21_V_per_m2": -9.29, "asymmetry": 0.91, "Vzz_axis": "at 16° to its shortest bond (to Ir)", "isotope": "191Ir", "quadrupole_coupling_size_MHz": 183, "highest_NQR_line_MHz": 104}}}, "ground_state": {"method": "r²SCAN", "program": "our DFT code", "energy_above_hull_meV_per_atom": 42, "magnetic_order": "antiferromagnetic"}, "notes_on_the_results": {"notes": ["By Löwdin's projections in our DFT code, Ir1's d orbitals hold 7.93 electrons, and dxy + dx²−y² − (dxz + dyz)/2 − dz² is +0.08, with z along the axis of Vzz; Ir2's d orbitals hold 8.00 electrons, and dxy + dx²−y² − (dxz + dyz)/2 − dz² is +0.10, with z along the axis of Vzz. These counts move charge from anions to cations, so they compare only between sites with like neighbours, and to about 0.03 electron. A positive imbalance makes Vzz more positive, but uneven p orbitals, which aren't counted, often outweigh it.", "The gradient at Ir1 and Ir2 is less sure than the known error says.", "The gradient at Ni is less sure than the known error says. In our repeats of gradients over 0.3 × 10²¹ V/m² that passed our other checks, our DFT code's and VASP's sizes differed by over a quarter at 17 of 48 sites of Ni, against 4% of the sites of most other elements.", "At Fe and Ni, a coarser mesh of k-points may change the gradient by up to a quarter, or by 0.04 × 10²¹ V/m² where it is small.", "Where the asymmetry is near 1, Vzz's sign and axis say little."]}, "run_times": {"this_property": ["Our DFT code, r²SCAN single point with electric field gradients (16 atoms, 864 k-points, spin-polarised): 53 s on 16 vCPUs (Intel Xeon).", "Our DFT code, r²SCAN single point with electric field gradients on a coarser k-mesh as a check (16 atoms, 400 k-points, spin-polarised): 5.1 min on 4 vCPUs (Intel Xeon).", "Our DFT code, r²SCAN single point (16 atoms, 400 k-points, spin-polarised): 25 s on 16 vCPUs (AMD EPYC).", "Together these used 41 vCPU-minutes."]}}